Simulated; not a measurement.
{"material": "amorphous SiO₂/largely crystalline HfO₂ with an oxide layer of 50% Mg and 50% Sr, at 10.9×10¹⁴ cations/cm²", "family": "thinner and thicker dipole layers between amorphous silica and largely crystalline hafnia", "design": {"dopant": "Mg", "codopant": "Sr", "share": 50, "cations": 12}, "added_cations_1e14_per_cm2": {"Mg": 5.44, "Sr": 5.44}, "method": "Learned potentials made this structure. NEP89 quenched the two films, and PET-MAD relaxed them, and then, with every mass set to 25 u, melted the middle of the stack at 5000 K, held it at 3200 K for 4.5 ps, cooled it to 1400 K in 9 ps and then to 100 K, and relaxed it. r²SCAN at 500 eV (PAW, Γ point, dipole correction) then relaxed it for up to 12 steps, towards 0.12 eV/Å. Atoms tagged 0 stayed where the potentials put them, and those tagged 2 moved as one body. The undoped stacks' and crystalline oxides' values were calculated beforehand in the DFT code, with the same PAW files. A threshold shift is the vacuum step of a blank, which is the same stack with a layer of HfO₂, less this stack's. The blank's layer has as many cations as this one. What HSE06 adds to the blank is taken from a blank with eight. No cell was tested for whether bonds still join the silica to the hafnia.", "check_against_measurements": "At this dose the method failed its check. With La, Al and Y, mean shifts from the blank were 0.37 V off, where predicting no shift gives 0.29, though the three came out in the measured order. From the stack with no layer, which wasn't the check's zero, they were 0.20 V off. The measured values were interpolated or scaled from other doses, and the other elements and quantities are unchecked at this one. Measured with Mg alone, in other stacks: −0.2 V (Ritzenthaler et al., ICICDT 2015) and −0.5 V (Sato et al., VLSI Symposium 2008), both at unknown doses. Measured with Sr alone, in other stacks: the most negative of five caps of unknown dose (Kirsch et al., Applied Physics Letters, 2008), whose shifts were 0.25 to 0.6 V in size (Sivasubramani et al., VLSI Symposium 2007).", "limits": "There is no silicon channel, gate metal or fixed charge, and the layer was put at the interface by hand. The potentials have no explicit long-range electrostatics. PET-MAD's energies favour large dipoles more than r²SCAN's do, so it probably exaggerates differences between layers. The slab's free faces can set its gap. The melt's height is fixed by an assumed volume for each oxide, which the added thickness mostly repeats.", "note": "This is one small glass. Its step scatters from glass to glass by 0.6 to 1.2 V, depending on the layer, so only the mean of many is a prediction. A state's shares are as the DFT code divides it among the atoms, and another division would give other shares.", "zero_of_the_shifts": "The blank only adds HfO₂ to HfO₂, which should shift nothing, yet its vacuum step lies 0.41 ± 0.05 V from that of the stack with no layer, for an unknown cause. So the zero of these shifts is unsure by about that much, and those from the blank were mostly more negative than the measured ones.", "threshold_shift_of_all_cells_V": {"mean": -1.234, "standard_error": 0.091, "cells": 128, "mean_from_the_stack_with_no_layer": -0.824}, "r2SCAN": {"vacuum_step_hafnia_less_silica_eV": 0.467, "slab_gap_eV": 3.273, "highest_filled_state_shares": {"O": 0.93, "Si": 0.0, "Hf": 0.05, "Mg": 0.0, "Sr": 0.01}, "lowest_empty_state_shares": {"O": 0.64, "Si": 0.12, "Hf": 0.01, "Mg": 0.04, "Sr": 0.18}, "threshold_shift_V": -2.14, "largest_force_left_eV_per_angstrom": 0.062, "dopants": {"Mg": {"effective_coordination_number": 4.23, "oxygen_bond_angstrom": 2.015, "share_of_its_oxygens_on_Si": 0.41, "share_of_its_oxygens_on_Hf": 0.64}, "Sr": {"effective_coordination_number": 5.32, "oxygen_bond_angstrom": 2.519, "share_of_its_oxygens_on_Si": 0.43, "share_of_its_oxygens_on_Hf": 0.63}}, "Si_O_Si_bridges": 41, "oxygens_on_one_Si": 14, "O_O_bonds": 0}, "structure_from_the_learned_potentials": {"cell_angstrom": [10.5, 10.5, 30.0], "elements": "O O O O O Si Si O Si Si Si Si O O O O O O Si O O O Si O Si Si O Si Si O O O O O O Si O O O O Si O O O O Si Si Si O O O Si Si Si O O O O O O O Si O O O Si O O Si Si O O Hf O O O Hf Hf O O O O Hf O O Hf O O Hf O Hf O O O Hf O O O O O Hf Hf O O O O O O O Hf O O O O O O O Hf Hf Hf Hf O O O O O Hf O O Hf Hf O O Hf Hf O O Hf Hf O Hf Hf O O Mg Mg Mg O O O Mg O Sr Mg Sr Sr O Mg O O O Sr O O O Sr Sr O", "tags": "000111011101001011000011101100111010001100010100101011000010011110001111122112112121112111222211122221122222211211121122211122222212112112111221111111111111111111111111", "positions_angstrom": [[0.65, 7.372, 8.807], [7.923, 1.244, 9.036], [8.606, 9.774, 6.023], [3.79, 2.542, 13.64], [3.388, 9.426, 10.128], [7.281, 7.273, 10.118], [7.054, 9.508, 6.465], [5.987, 8.269, 10.329], [8.388, 2.793, 9.371], [4.864, 4.691, 16.278], [3.577, 5.791, 7.398], [9.99, 7.701, 15.784], [9.646, 9.429, 8.33], [1.666, 3.479, 5.471], [8.792, 7.946, 10.32], [0.365, 2.667, 7.569], [1.26, 6.322, 13.13], [3.087, 5.919, 11.273], [6.63, 6.561, 7.201], [2.725, 1.775, 7.092], [2.504, 6.864, 6.798], [7.392, 6.573, 8.645], [4.646, 3.906, 13.526], [2.157, 3.388, 10.471], [7.215, 4.538, 11.759], [6.426, 0.661, 8.773], [5.589, 0.375, 10.112], [0.522, 3.516, 10.886], [10.016, 9.482, 6.762], [9.395, 3.806, 5.698], [9.882, 2.753, 10.023], [7.105, 6.088, 11.226], [4.88, 9.676, 12.31], [0.58, 0.2, 6.579], [8.3, 4.542, 12.963], [1.262, 1.297, 7.582], [8.175, 3.65, 8.011], [7.003, 2.709, 5.772], [7.49, 3.494, 10.545], [3.663, 5.202, 13.66], [0.353, 3.848, 6.422], [1.536, 0.612, 9.01], [5.041, 6.431, 7.489], [5.728, 4.112, 12.34], [3.737, 4.37, 6.652], [4.403, 8.967, 13.714], [5.783, 1.675, 6.081], [3.136, 2.977, 6.087], [1.923, 0.44, 11.756], [4.432, 2.27, 5.354], [10.417, 6.424, 16.676], [7.929, 3.869, 6.424], [2.236, 5.044, 10.215], [1.948, 10.238, 10.332], [6.676, 9.743, 8.038], [6.801, 7.912, 6.296], [5.627, 1.62, 7.715], [6.175, 0.134, 5.639], [7.809, 5.457, 16.735], [0.434, 5.36, 7.039], [0.163, 8.031, 6.346], [10.13, 8.433, 9.503], [0.656, 9.159, 10.555], [5.661, 8.329, 14.444], [3.304, 7.814, 13.184], [0.928, 6.899, 7.252], [2.892, 5.455, 8.829], [7.207, 5.324, 6.314], [4.94, 9.502, 10.712], [2.809, 6.294, 12.828], [0.59, 5.136, 10.482], [8.87, 8.713, 16.382], [6.691, 5.756, 18.416], [1.497, 0.128, 22.633], [10.241, 8.233, 24.644], [5.531, 3.846, 17.516], [3.46, 3.017, 18.287], [3.244, 1.544, 23.117], [1.46, 6.761, 19.054], [0.096, 3.914, 20.42], [6.746, 0.174, 24.588], [5.039, 9.153, 18.446], [10.242, 6.793, 23.12], [4.881, 6.484, 19.095], [7.285, 7.654, 18.62], [8.255, 3.814, 20.57], [4.993, 7.907, 22.83], [2.278, 1.627, 19.321], [0.308, 2.274, 19.227], [3.277, 4.351, 16.514], [4.994, 9.381, 24.218], [8.505, 5.379, 22.634], [3.244, 0.175, 24.59], [8.49, 7.905, 22.832], [1.527, 0.114, 16.277], [3.223, 6.648, 21.102], [6.435, 4.319, 19.97], [6.74, 8.233, 24.646], [4.993, 2.659, 22.826], [6.745, 5.424, 24.589], [4.994, 4.13, 24.217], [9.556, 4.503, 16.986], [9.45, 9.19, 19.722], [10.246, 5.424, 24.594], [3.244, 5.426, 24.591], [3.244, 8.235, 24.644], [8.505, 0.127, 22.634], [1.496, 5.378, 22.634], [10.246, 0.173, 24.591], [8.44, 7.486, 20.305], [8.751, 2.972, 18.798], [8.494, 2.656, 22.831], [0.875, 3.543, 17.694], [10.291, 6.852, 21.078], [5.519, 4.05, 14.908], [1.493, 7.906, 22.833], [3.113, 4.244, 19.801], [1.516, 5.486, 20.446], [3.242, 6.795, 23.119], [6.741, 6.794, 23.12], [1.494, 9.38, 24.219], [10.442, 4.147, 15.186], [7.152, 1.908, 20.962], [6.936, 9.227, 20.756], [4.998, 0.132, 22.633], [10.246, 2.983, 24.641], [8.494, 9.379, 24.219], [6.742, 2.985, 24.643], [1.497, 2.656, 22.83], [1.496, 4.129, 24.218], [8.138, 0.264, 20.443], [3.246, 2.984, 24.643], [6.646, 6.764, 21.07], [3.718, 0.036, 18.916], [6.743, 1.546, 23.118], [7.73, 0.419, 18.377], [0.151, 0.706, 17.556], [8.497, 4.13, 24.218], [5.238, 8.166, 20.23], [4.914, 1.684, 18.674], [6.916, 2.07, 17.51], [10.245, 1.543, 23.117], [4.995, 5.38, 22.632], [2.945, 1.662, 16.61], [9.303, 9.823, 17.882], [10.17, 5.354, 13.63], [1.614, 3.204, 15.856], [2.416, 9.557, 17.768], [3.649, 9.485, 20.552], [5.238, 6.232, 16.427], [4.711, 5.182, 20.66], [3.552, 10.024, 14.627], [0.841, 8.772, 13.107], [1.971, 1.906, 12.977], [9.218, 2.326, 14.22], [6.496, 9.128, 16.643], [6.071, 1.063, 16.057], [4.339, 1.263, 15.184], [8.322, 2.851, 16.317], [0.431, 3.168, 12.45], [8.564, 5.572, 19.431], [2.913, 7.117, 17.352], [1.053, 1.403, 14.704], [0.803, 8.756, 15.555], [9.989, 1.253, 20.802], [7.065, 6.347, 14.571], [1.273, 8.845, 20.513], [9.466, 7.165, 14.311]]}, "structure_after_r2SCAN": {"cell_angstrom": [10.5, 10.5, 30.0], "elements": "O O O O O Si Si O Si Si Si Si O O O O O O Si O O O Si O Si Si O Si Si O O O O O O Si O O O O Si O O O O Si Si Si O O O Si Si Si O O O O O O O Si O O O Si O O Si Si O O Hf O O O Hf Hf O O O O Hf O O Hf O O Hf O Hf O O O Hf O O O O O Hf Hf O O O O O O O Hf O O O O O O O Hf Hf Hf Hf O O O O O Hf O O Hf Hf O O Hf Hf O O Hf Hf O Hf Hf O O Mg Mg Mg O O O Mg O Sr Mg Sr Sr O Mg O O O Sr O O O Sr Sr O", "tags": "000111011101001011000011101100111010001100010100101011000010011110001111122112112121112111222211122221122222211211121122211122222212112112111221111111111111111111111111", "positions_angstrom": [[0.65, 7.372, 8.807], [7.923, 1.244, 9.036], [8.606, 9.774, 6.023], [3.796, 2.544, 13.603], [3.39, 9.424, 10.099], [7.275, 7.276, 10.118], [7.054, 9.508, 6.465], [5.99, 8.279, 10.312], [8.39, 2.796, 9.376], [4.845, 4.731, 16.247], [3.577, 5.791, 7.398], [9.975, 7.743, 15.75], [9.646, 9.429, 8.33], [1.666, 3.479, 5.471], [8.786, 7.948, 10.311], [0.365, 2.667, 7.569], [1.29, 6.343, 13.126], [3.084, 5.943, 11.244], [6.63, 6.561, 7.201], [2.725, 1.775, 7.092], [2.504, 6.864, 6.798], [7.392, 6.573, 8.645], [4.656, 3.903, 13.51], [2.155, 3.395, 10.423], [7.221, 4.545, 11.753], [6.426, 0.661, 8.773], [5.587, 0.383, 10.103], [0.531, 3.512, 10.874], [10.016, 9.482, 6.762], [9.395, 3.806, 5.698], [9.889, 2.754, 9.999], [7.083, 6.09, 11.208], [4.891, 9.702, 12.282], [0.58, 0.2, 6.579], [8.323, 4.576, 12.93], [1.262, 1.297, 7.582], [8.175, 3.65, 8.011], [7.003, 2.709, 5.772], [7.491, 3.503, 10.531], [3.687, 5.204, 13.607], [0.353, 3.848, 6.422], [1.536, 0.612, 9.01], [5.041, 6.431, 7.489], [5.747, 4.088, 12.322], [3.737, 4.37, 6.652], [4.432, 8.987, 13.693], [5.783, 1.675, 6.081], [3.136, 2.977, 6.087], [1.933, 0.435, 11.748], [4.432, 2.27, 5.354], [10.372, 6.448, 16.621], [7.929, 3.869, 6.424], [2.231, 5.048, 10.213], [1.953, 10.234, 10.33], [6.676, 9.743, 8.038], [6.801, 7.912, 6.296], [5.627, 1.62, 7.715], [6.175, 0.134, 5.639], [7.788, 5.47, 16.698], [0.434, 5.36, 7.039], [0.163, 8.031, 6.346], [10.131, 8.434, 9.51], [0.66, 9.161, 10.547], [5.708, 8.369, 14.4], [3.354, 7.82, 13.152], [0.928, 6.899, 7.252], [2.892, 5.455, 8.829], [7.207, 5.324, 6.314], [4.935, 9.508, 10.698], [2.835, 6.309, 12.807], [0.586, 5.139, 10.48], [8.845, 8.744, 16.337], [6.692, 5.787, 18.391], [1.476, 0.135, 22.583], [10.22, 8.24, 24.593], [5.505, 3.902, 17.492], [3.423, 3.06, 18.238], [3.223, 1.552, 23.066], [1.452, 6.809, 18.994], [0.088, 3.952, 20.375], [6.724, 0.182, 24.538], [5.011, 9.16, 18.441], [10.221, 6.8, 23.069], [4.883, 6.514, 19.056], [7.312, 7.681, 18.557], [8.248, 3.823, 20.555], [4.972, 7.915, 22.779], [2.266, 1.656, 19.275], [0.291, 2.306, 19.208], [3.259, 4.393, 16.456], [4.972, 9.388, 24.168], [8.483, 5.386, 22.583], [3.222, 0.182, 24.539], [8.469, 7.912, 22.781], [1.477, 0.157, 16.291], [3.224, 6.695, 21.039], [6.44, 4.334, 19.926], [6.718, 8.241, 24.596], [4.972, 2.666, 22.776], [6.724, 5.431, 24.538], [4.972, 4.137, 24.166], [9.528, 4.524, 16.984], [9.428, 9.217, 19.703], [10.225, 5.431, 24.543], [3.222, 5.433, 24.541], [3.223, 8.242, 24.594], [8.483, 0.135, 22.583], [1.475, 5.385, 22.584], [10.224, 0.18, 24.541], [8.426, 7.499, 20.257], [8.753, 2.995, 18.763], [8.473, 2.663, 22.781], [0.87, 3.565, 17.661], [10.287, 6.873, 21.024], [5.518, 4.069, 14.889], [1.472, 7.913, 22.782], [3.092, 4.289, 19.736], [1.496, 5.54, 20.393], [3.221, 6.802, 23.068], [6.72, 6.802, 23.069], [1.473, 9.387, 24.168], [10.416, 4.169, 15.157], [7.138, 1.923, 20.901], [6.896, 9.244, 20.717], [4.977, 0.139, 22.583], [10.224, 2.99, 24.59], [8.473, 9.386, 24.168], [6.721, 2.992, 24.592], [1.475, 2.663, 22.779], [1.475, 4.136, 24.168], [8.113, 0.268, 20.413], [3.225, 2.991, 24.592], [6.628, 6.773, 21.01], [3.722, 0.073, 18.901], [6.722, 1.553, 23.067], [7.699, 0.444, 18.34], [0.109, 0.729, 17.557], [8.476, 4.137, 24.168], [5.181, 8.18, 20.244], [4.893, 1.732, 18.624], [6.899, 2.112, 17.514], [10.224, 1.55, 23.066], [4.974, 5.388, 22.582], [2.898, 1.71, 16.543], [9.268, 9.834, 17.864], [10.177, 5.423, 13.657], [1.583, 3.239, 15.822], [2.423, 9.618, 17.726], [3.612, 9.537, 20.53], [5.218, 6.274, 16.356], [4.706, 5.191, 20.608], [3.567, 10.033, 14.588], [0.922, 8.8, 13.137], [1.968, 1.888, 12.99], [9.187, 2.372, 14.205], [6.474, 9.181, 16.643], [6.053, 1.113, 16.052], [4.324, 1.278, 15.182], [8.299, 2.889, 16.297], [0.452, 3.137, 12.421], [8.559, 5.586, 19.385], [2.979, 7.197, 17.36], [1.002, 1.399, 14.669], [0.791, 8.794, 15.538], [9.972, 1.28, 20.765], [7.077, 6.376, 14.577], [1.243, 8.9, 20.493], [9.48, 7.24, 14.253]]}, "run_times": ["melt and quench of 2 cells with the learned potential PET-MAD, 64 runs (168 atoms): 3,238 to 5,884 s each on 4 vCPUs (AMD EPYC, Intel Xeon).", "r²SCAN relaxation, 128 runs (168 atoms): 125 to 979 s each on 16 vCPUs (AMD EPYC, Intel Xeon).", "HSE06 single point, 4 runs (168 atoms): 448 to 914 s each on 16 vCPUs (AMD EPYC, Intel Xeon)."]}